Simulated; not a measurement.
{"formula": "Mg14MnFeO16", "space_group": "P4/mmm", "property": "orbital make-up of the electronic states", "method": {"name": "r²SCAN+U (U = 1.7 eV on Mn and 2.5 eV on Fe), with Löwdin's projections of the states", "program": "our DFT code", "known_error": "In our tests on eleven compounds of Cr to Ni, VASP's U, which acts on other orbitals than our DFT code's, gave the d states 1 to 9 points more of the valence edge, in one made the lowest empty state another band's, and moved the d states' centre up by up to 0.4 eV and the anion's p down by up to 0.6 in the five where those were compared, while another choice of orbitals often changes a share by 10 to 60% of itself."}, "notes": ["Our DFT code projects the states on free atoms' orbitals, made orthogonal by Löwdin's method, and our own script averages over energy, so counts and shares are approximate.", "A shell's centre is the mean energy of the middle 80% of its filled states, over all its element's atoms, and its marks are the means around their 10% and 90% points. Its count includes its share of the bonds, so a formally empty shell has one too.", "What a shell has below the lowest energy that is counted, as in the 2s bands of N, O and F, is left out, so its count can be short.", "Energies are from the valence-band top, and states are counted down to −12 eV. A shell may have gaps between its marks, so its centre is a mean and needn't be a level. Weight in a distant band can pull a mark far out, and the centre too.", "The U lowers the filled states of the shell that it acts on and raises the empty ones, so these figures depend on its size.", "The shares of the highest filled and the lowest empty state are means over any states that are degenerate with them. Those within 0.3 eV can differ, since a flatter band nearby can outweigh that state.", "The rest of the states lies in shells that aren't named, such as most elements' outer s, or in no orbital, as between the atoms. At the lowest empty state it is so large that the named shells are a poor description. Most metals' empty p shells aren't projected on, so their neighbours' counts and shares take in part of that weight.", "The remaining notes are on the crystal's structure and ground state.", "In our tests on oxides, the gap in r²SCAN with a U missed measured ones by 0.5 eV on average, and was about as often too wide as too narrow.", "r²SCAN+U can choose the wrong magnetic order, or give one to a crystal that really has none."], "caution": "The crystal's structure or ground state is in some doubt; see the notes after the results.", "values": {"filled_shells": {"Mn 3d": {"electrons_per_atom": 5.2, "centre_eV": -2.62, "lower_mark_eV": -5.6, "upper_mark_eV": -0.3}, "Fe 3d": {"electrons_per_atom": 6.2, "centre_eV": -3.57, "lower_mark_eV": -6.4, "upper_mark_eV": -0.4}, "O 2p": {"electrons_per_atom": 5.5, "centre_eV": -4.06, "lower_mark_eV": -6.0, "upper_mark_eV": -2.6}}, "shares_within_0.3_eV_of_the_valence_band_top_percent": {"Fe 3d": 40, "Mn 3d": 30, "O 2p": 26, "the rest": 3}, "shares_within_0.3_eV_of_the_conduction_band_bottom_percent": {"Fe 3d": 91, "O 2p": 4, "the rest": 5}, "shares_of_the_highest_filled_state_percent": {"Mn 3d": 44, "O 2p": 38, "Fe 3d": 16, "the rest": 3}, "shares_of_the_lowest_empty_state_percent": {"the rest": 99}}, "structure": {"cell": {"a": 8.483, "c": 4.219}, "sites": [["Mg", "2e", 0, 0.5, 0.5], ["Mg", "4k", 0.2512, 0.2512, 0.5], ["Mg", "4l", 0.2519, 0, 0], ["Mg", "4n", 0.2475, 0.5, 0], ["Mn", "1b", 0, 0, 0.5], ["Fe", "1d", 0.5, 0.5, 0.5], ["O", "1a", 0, 0, 0], ["O", "1c", 0.5, 0.5, 0], ["O", "2f", 0, 0.5, 0], ["O", "4j", 0.2503, 0.2503, 0], ["O", "4m", 0.2568, 0, 0.5], ["O", "4o", 0.2448, 0.5, 0.5]], "relaxed_in": "r²SCAN+U (U = 1.7 eV on Mn and 2.5 eV on Fe)", "starting_structure": "a calculated one from the Materials Project"}, "ground_state": {"method": "r²SCAN+U", "program": "our DFT code", "energy_above_hull_meV_per_atom": 13, "magnetic_order": "antiferromagnetic"}, "notes_on_the_results": {"notes": ["The remaining notes are on the crystal's structure and ground state.", "The lowest calculated mixture of competing phases rests on the fitted energy of Fe, with which that metal's compounds are usually off by 0.1 eV for each of its atoms, and seldom by over 0.3. Alloys and other metal-rich compounds of Fe are left out in r²SCAN+U, and one of them might lower the mixture.", "The electrons with a U may settle in several states, and this is the lowest that a search found in this cell."]}, "run_times": {"this_property": ["Our DFT code, r²SCAN+U single point with density of states (64 atoms, 3×3×3 k-mesh, 7×7×7 k-mesh for the density of states, spin-polarised): 62 s on 16 vCPUs (AMD EPYC)."]}}